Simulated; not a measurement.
{"film": "amorphous In–Zn oxide (In:Zn = 5:1)", "defect": "one added H", "method": "Plane-wave PAW DFT in VASP 6.6.1, with the potentials In_d, Ga_d_GW, Zn, O and H, at 450 eV, in a periodic amorphous cell of about 72 metal atoms, made self-consistent at the one k-point (¼, ¼, ¼). Each run begins with a rough one in PBEsol, which in a charged cell gives a BRMIX warning, as it starts from neutral atoms. Every run is a single point at a structure that r²SCAN relaxed in our DFT code, in a cell that a learned potential had quenched. A defect's structure is a minimum from a search about one site. It needn't be the lowest there, nor its charge the stable one. The cell has one defect for about 100 O, and a uniform background cancels any charge. Its O are matched to the perfect film's by the least movement, which also names any vacant site, and a distance from the defect is from the nearest of that site and its H. r²SCAN and LAK are meta-GGAs, and HSE06 is a screened hybrid. A quadrupole coupling, as NMR sees it, is C_Q = eQV_zz/h, where V_zz is the largest principal value in size of the electric field gradient at the nucleus, with the atoms at rest and no spin. η is that tensor's asymmetry, from 0 to 1, and near 1 the sign of C_Q means little. Q is 2.85783 for ²H, −25.58 for ¹⁷O, 772 for ¹¹⁵In, 107 for ⁷¹Ga and 122 for ⁶⁷Zn, in mb (Pyykkö, Mol. Phys. 116, 1328, 2018), the last good to 8%. The cores are frozen, so their polarisation is left out. The atoms described are any H, any hydroxyl's O, the nearest metal to any H on metal and, where electrons are trapped, the nearby metal or pair of metals whose spheres gain most s electrons in r²SCAN. Beside an H, those must also match the metals that hold the electrons in our DFT code. If that leaves no O or no metal, the most changed one is added, which is that within 4 Å whose 1s level the defect moves most, up or down. In, Ga and Zn count as bonded to O within 2.65, 2.35 and 2.5 Å, and to H within 2.45, 2.2 and 2.25, and H to O within 1.3.", "film's_making": "The film is modelled by 7 cubic, periodic and stoichiometric cells of 174 atoms, with no surface and no hydrogen of their own. A learned potential cooled each from a melt, at 30 K/ps from 1,900 to 700 K, at no pressure. Most compositions were cooled more slowly, but those like this one then tend to crystallise. 1 more of this film's cells was dropped for beginning to crystallise. r²SCAN relaxed the cells to zero pressure, though a cube keeps a shear stress of about 1 GPa, and aged them: it put a vacancy (neutral, and +2) or a proton at each O, or a hydride beside each metal atom, relaxed, undid that and relaxed again, and kept any form that was over 0.04 eV lower with no O–O or metal–metal bond. A wider search can still find lower ones. A sputtered or ALD film isn't made so, and its structure may differ.", "known_errors": "Against PySCF's r²SCAN with all electrons in 11 small molecules, the gradients at In, Ga and Zn were on average 10 to 12% too small with the usual potentials, and 2 to 4% with semicore ones, which free the next s and p shells. With either they were about 4% too small at O, and 3% too large at H. In four cells of amorphous InGaZnO₄, semicore potentials raised In's by 10%, Ga's by 9% and Zn's by 4%. No value here is corrected for that. In five defects' cells with the usual potentials, a cutoff of 600 eV or four k-points moved an element's in r²SCAN by under 1% on average. No larger cell was tried, and no second code has repeated a film.", "lab_check": "Against seven measured couplings of Zn, Ga and O in crystalline oxides and hydroxides, r²SCAN's median miss was 20%, which misses our bar of 15%, LAK's 20% and HSE06's 18%. r²SCAN's were 20 to 26% too small at three Ga, 43% at the one Zn, and up to 17% too large at three O. With semicore potentials, which we tried afterwards, its median miss was 18%. We found none at In or H, or in a film.", "series": "Quadrupole couplings: added H atoms in amorphous In–Zn oxide (In:Zn = 5:1)", "cell": {"name": "cell 3, site 164", "atoms_with_no_defect": "In60 Zn12 O102", "side_Å": 13.24, "film's_density_g/cm³": 6.63}, "charge": "−1", "hydrogen_is": "H on metal", "atoms_within_4_Å_of_the_defect_or_described_below,_by_their_numbers_in_this_cell,_xyz_in_Å": "H 174: 0.00 0.00 0.00; In 45: -1.04 -1.28 0.44; O 165: -0.30 2.23 -0.08; In 38: 1.61 1.63 -0.94; O 101: 1.46 -1.29 1.61; O 110: -0.38 -1.74 -2.16; O 164: 2.30 -0.37 -1.61; O 83: -2.89 -0.16 0.14; In 39: -2.29 1.88 0.93; In 24: 2.63 -1.92 0.04; O 153: -1.16 -1.67 2.58; In 11: 2.29 0.51 2.41; O 172: 0.50 1.98 -2.71; O 126: 2.97 1.52 0.71; In 10: -1.45 2.32 -2.11; O 112: -1.77 -3.14 -0.07; O 149: -2.35 0.45 -2.72; O 99: -1.86 1.52 2.91; In 28: 1.51 -1.97 -3.02; In 21: -0.70 0.07 3.89", "about_this_form": ["A wider search in r²SCAN has since found a lower form at this site and charge.", "This form came from a search for H on metal, which usually isn't the lowest at this charge: in r²SCAN a hydroxyl beside a metal–metal bond is often lower.", "The film doesn't go back once this defect is undone, so its changes include a lasting rearrangement."], "nuclei": [{"nucleus": "²H of atom 174", "is": "an H on metal", "neighbours_(and_how_many_O_each_metal_has)": "In at 1.71 Å (3 O); nearest O at 2.25 and 2.52 Å", "C_Q_MHz": {"r²SCAN": 0.072, "LAK": 0.075, "HSE06": 0.073}, "η": {"r²SCAN": 0.04, "LAK": 0.04, "HSE06": 0.04}}, {"nucleus": "¹⁷O of atom 164", "is": "the most changed O within 4 Å", "neighbours_(and_how_many_O_each_metal_has)": "Zn at 1.98 Å (4 O), In at 2.22 Å (5 O), In at 2.27 Å (6 O), In at 2.29 Å (5 O)", "from_the_defect_Å": 2.83, "in_the_perfect_film": "Zn at 1.93 Å (5 O), In at 2.10 Å (5 O), In at 2.14 Å (6 O)", "moved_from_there_Å": 0.34, "in_the_perfect_film_in_r²SCAN": {"C_Q_MHz": 4.54, "η": 0.81}, "C_Q_MHz": {"r²SCAN": 3.8, "LAK": 3.61, "HSE06": 3.93}, "η": {"r²SCAN": 0.32, "LAK": 0.32, "HSE06": 0.35}}, {"nucleus": "¹¹⁵In of atom 45", "is": "the nearest metal to an H on metal", "neighbours": "O at 2.06, 2.18 and 2.18 Å; H at 1.71 Å; nearest metal In at 3.39 Å", "from_the_defect_Å": 1.71, "in_the_perfect_film": "O at 2.10, 2.14, 2.17, 2.20 and 2.23 Å; nearest metal In at 3.22 Å", "moved_from_there_Å": 0.2, "in_the_perfect_film_in_r²SCAN": {"C_Q_MHz": 139, "η": 0.34}, "C_Q_MHz": {"r²SCAN": -474, "LAK": -470, "HSE06": -502}, "η": {"r²SCAN": 0.08, "LAK": 0.08, "HSE06": 0.08}}], "other_atoms_within_4_Å": {"columns": "the atom (and its neighbours), its distance from the defect in Å, C_Q in MHz in the perfect film in r²SCAN, the same here in r²SCAN, LAK and HSE06, and η here in r²SCAN", "rows": ["O 165 (In3Zn) 2.25 -3.08 3.80 3.68 4.06 0.77", "In 38 (5 O) 2.47 161 -198 -197 -208 0.46", "O 101 (In3, was In4) 2.52 3.73 5.25 5.01 5.49 0.66", "O 110 (In3, was In4) 2.80 3.58 1.93 1.81 2.01 0.28", "O 83 (In4) 2.89 4.83 3.62 3.40 3.79 0.32", "In 39 (6 O) 3.11 -269 -335 -333 -351 0.64", "In 24 (5 O) 3.26 305 -205 -203 -220 0.15", "O 153 (In4) 3.28 1.47 1.66 1.60 1.71 0.46", "In 11 (5 O) 3.36 -163 -169 -166 -179 0.73", "O 172 (In4) 3.40 2.23 2.80 2.53 2.96 0.30", "O 126 (In3, was In4) 3.41 2.96 3.83 3.58 4.03 0.33", "In 10 (6 O) 3.46 295 257 257 267 0.87", "O 112 (In3) 3.61 2.58 2.98 2.67 3.16 0.92", "O 149 (In4, was In3) 3.62 5.13 3.72 3.53 3.84 0.91", "O 99 (In4) 3.77 1.66 1.81 1.65 1.88 0.75", "In 28 (6 O) 3.90 -187 -297 -295 -315 0.61", "In 21 (5 O) 3.96 289 271 267 282 0.80"]}, "run_times": ["r²SCAN ground state, with core levels and field gradients, in VASP, 2 runs (174 to 175 atoms): 604 to 747 s each on 16 vCPUs (AMD EPYC).", "LAK ground state, with core levels and field gradients, in VASP (175 atoms): 718 s on 16 vCPUs (AMD EPYC).", "HSE06 ground state, with core levels and field gradients, in VASP (175 atoms): 2,188 s on 16 vCPUs (Intel Xeon)."]}